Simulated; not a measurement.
{"formula": "Rb2BiScTe4", "space_group": "P2/m", "property": "effective masses", "method": {"name": "r²SCAN+rVV10 without spin–orbit coupling or phonons, as the bare bands' conductivity masses, averaged over each edge's carriers at 300 K", "program": "The DFT code and BoltzTraP2 26.3.1", "known_error": "Without spin–orbit coupling, masses in compounds of Tl, Pb, Bi, Po or At can be far off, and in our tests on two lead chalcogenides were about four times the measured ones or more."}, "notes": ["A carrier's mass is the harmonic mean over directions.", "The distance to the next band is the least at one k-point, among the states within 0.1 eV of the edge.", "Spin–orbit coupling on its heavy atoms can change the masses markedly.", "Coordinates of k are in the reciprocal axes of the conventional cell.", "The remaining notes are on the crystal's structure and ground state.", "Without spin–orbit coupling, the gap in r²SCAN+rVV10 of a compound of Pb, Bi or Po can be far wider than the real one, as it is in PbTe and Bi₂Te₃.", "With spin–orbit coupling a gap in r²SCAN+rVV10 is usually too narrow, so it needn't be nearer the real one than the gap without."], "caution": "Some of these results are doubtful; see the notes after them.", "values": {"electron_mass_mₑ": 0.86, "electron_masses_by_direction_mₑ": {"along b": 0.37, "at 2° from [101]": 1.4, "at 9° from [10−1]": 16}, "electron_density_of_states_mass_mₑ": 1.6, "effective_density_of_conduction_states_at_300_K_per_cm3": 5.2e+19, "conduction_bottom_at": "Γ", "distance_to_the_next_conduction_band_eV": 0.09, "hole_mass_mₑ": 1.4, "hole_masses_by_direction_mₑ": {"along a": 0.84, "along b": 1.1, "normal to the ab plane": 11}, "hole_density_of_states_mass_mₑ": 2.2, "effective_density_of_valence_states_at_300_K_per_cm3": 8e+19, "valence_top_at": "zone-boundary point k = (0.5, 0, 0)", "distance_to_the_next_valence_band_eV": 0.0}, "structure": {"cell": {"a": 7.75, "b": 4.424, "c": 8.776, "beta": 106.65}, "sites": [["Rb", "1a", 0, 0, 0], ["Rb", "1e", 0.5, 0.5, 0], ["Bi", "1f", 0, 0.5, 0.5], ["Sc", "1g", 0.5, 0, 0.5], ["Te", "2m", 0.2492, 0, 0.7001], ["Te", "2n", 0.2825, 0.5, 0.3065]], "relaxed_in": "r²SCAN+rVV10", "starting_structure": "a calculated one from the Alexandria database"}, "ground_state": {"method": "r²SCAN+rVV10", "program": "dft", "energy_above_hull_meV_per_atom": 7, "magnetic_order": "none"}, "notes_on_the_results": {"notes": ["HSE06 puts the conduction bottom at zone-boundary point k = (0, 0, 0.5), so the electrons' masses may differ from these.", "With spin–orbit coupling the conduction bottom is at the zone-boundary point k = (0.5, 0, 0), so the electrons' masses may differ from these."]}, "run_times": {"this_property": ["r²SCAN+rVV10 single point with band energies, 6 runs (8 atoms, 32 k-points): from 4 s (bands at 87 k-points) to 23 s (bands at 320 k-points) on 16 vCPUs, summing to 87 s.", "BoltzTraP2, band interpolation and Boltzmann transport (8 atoms, 7 bands, 655 irreducible k-points): 25 s on 4 vCPUs (AMD EPYC).", "Together these used 25 vCPU-minutes."]}}